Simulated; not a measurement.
{"formula": "Sr3Au2Ge2", "space_group": "C2/m", "property": "band gap", "method": {"name": "HSE06, without phonons or spin–orbit coupling", "program": "dft", "known_error": "In our tests HSE06 closed several narrow gaps, of up to 0.3 eV, and an optical one of 0.75 eV. A zero can also be false where the real crystal has a lower symmetry."}, "values": {"band_gap_eV": 0.0, "band_gap_with_spin_orbit_eV": null}, "structure": {"cell": {"a": 11.362, "b": 4.689, "c": 7.79, "beta": 109.88}, "sites": [["Sr", "2a", 0, 0, 0], ["Sr", "4i", 0.1781, 0, 0.6437], ["Au", "4i", 0.3196, 0, 0.0805], ["Ge", "4i", 0.4676, 0, 0.6417]], "relaxed_in": "r²SCAN", "starting_structure": "a calculated one from the Alexandria database"}, "ground_state": {"method": "r²SCAN", "program": "dft", "energy_above_hull_meV_per_atom": 30, "band_gap_eV": 0.0, "band_gap_with_spin_orbit_eV": 0.0, "magnetic_order": "none"}, "notes_on_the_results": {"notes": ["HSE06 with spin–orbit coupling wasn't run, since so plain a metal would have no gap with it either."]}, "run_times": {"this_property": ["HSE06 single point with band energies (7 atoms, 100 k-points, bands at 9 k-points): 29 s on 16 vCPUs (AMD EPYC)."]}}